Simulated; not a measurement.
{"formula": "PdPtCu2", "space_group": "R3m", "property": "orbital make-up of the electronic states", "method": {"name": "r²SCAN, with Löwdin's projections of the states", "program": "our DFT code", "known_error": "In our tests on 61 crystals, our DFT code and VASP agreed within 0.05 eV on a centre and 1 point on a share nine times in ten, but another choice of orbitals often changes a share by 10 to 60% of itself, and typically moves a centre by 0.1 eV, or by 0.3 for an early metal's d and 0.7 for a metal's p."}, "notes": ["Our DFT code projects the states on free atoms' orbitals, made orthogonal by Löwdin's method, and our own script averages over energy, so counts and shares are approximate.", "A shell's centre is the mean energy of the middle 80% of its filled states, over all its element's atoms, and its marks are the means around their 10% and 90% points. Its count includes its share of the bonds, so a formally empty shell has one too.", "Energies are from the Fermi level, and states are counted down to −12 eV. A shell may have gaps between its marks, so its centre is a mean and needn't be a level. Weight in a distant band can pull a mark far out, and the centre too.", "Densities of states are of both spins, and are converged to about 5%, except beside narrow peaks and in dips. Those at the Fermi level are averaged over about 0.1 eV, so beside a steep edge they take in its tail.", "The rest of the states lies in shells that aren't named, such as most elements' outer s, or in no orbital, as between the atoms. Most metals' empty p shells aren't projected on, so their neighbours' counts and shares take in part of that weight.", "These states are calculated without spin–orbit coupling, which would split Pt 5d."], "caution": "The crystal's structure or ground state is in some doubt; see the notes after the results.", "structure": {"cell": {"a": 2.707, "c": 25.546}, "sites": [["Pd", "3a", 0, 0, 0], ["Pt", "3a", 0, 0, 0.167], ["Cu", "3a", 0, 0, 0.416], ["Cu", "3a", 0, 0, 0.5844]], "relaxed_in": "r²SCAN", "starting_structure": "a calculated one from the Alexandria database"}, "values": {"filled_shells": {"Pd 4d": {"electrons_per_atom": 9.4, "centre_eV": -2.79, "lower_mark_eV": -4.8, "upper_mark_eV": -0.7}, "Pt 5d": {"electrons_per_atom": 9.1, "centre_eV": -3.49, "lower_mark_eV": -6.0, "upper_mark_eV": -0.8}, "Cu 3d": {"electrons_per_atom": 9.8, "centre_eV": -2.26, "lower_mark_eV": -3.9, "upper_mark_eV": -1.0}}, "states_at_the_fermi_level_per_eV_per_atom": 0.41, "mean_states_per_eV_per_atom_in_ranges_from_the_fermi_level": {"−1.5 to 0 eV": 1.62, "−0.3 to 0 eV": 0.46, "0 to 0.3 eV": 0.36, "0 to 1.5 eV": 0.33}, "shares_at_the_fermi_level_percent": {"Pd 4d": 36, "Pt 5d": 28, "Cu 3d": 13, "the rest": 23}, "states_at_the_fermi_level_per_eV_per_atom_of_its_element": {"Pd 4d": 0.6, "Pt 5d": 0.46, "Cu 3d": 0.11}}, "ground_state": {"method": "r²SCAN", "program": "our DFT code", "energy_above_hull_meV_per_atom": 31, "magnetic_order": "none"}, "notes_on_the_results": {"notes": ["Within 1.5 eV of the Fermi level the density of states, per eV and atom and averaged over about 0.1 eV, is highest (2.38) at −1.30 eV. Within 1.5 eV of the Fermi level it is lowest (0.29) at the upper end of that range.", "The remaining notes are on the crystal's structure and ground state.", "Another structure of this formula, one from Alexandria in space group Cmmm, lies 20 meV per atom below the crystal."]}, "run_times": {"this_property": ["Our DFT code, r²SCAN single point with density of states (4 atoms, 15×15×15 k-mesh, 28×28×28 k-mesh for the density of states): 64 s on 16 vCPUs (Intel Xeon)."]}}